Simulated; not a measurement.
{"formula": "C12H7Cl4NO2S", "space_group": "P-1", "property": "orbital make-up of the electronic states", "method": {"name": "r²SCAN+rVV10, with Löwdin's projections of the states", "program": "our DFT code", "known_error": "In our tests on 61 crystals, our DFT code and VASP agreed within 0.05 eV on a centre and 1 point on a share nine times in ten, but another choice of orbitals often changes a share by 10 to 60% of itself, and typically moves a centre by 0.1 eV, or by 0.3 for an early metal's d and 0.7 for a metal's p."}, "notes": ["Our DFT code projects the states on free atoms' orbitals, made orthogonal by Löwdin's method, and our own script averages over energy, so counts and shares are approximate.", "A shell's centre is the mean energy of the middle 80% of its filled states, over all its element's atoms, and its marks are the means around their 10% and 90% points. Its count includes its share of the bonds, so a formally empty shell has one too.", "Energies are from the valence-band top, and states are counted down to −12 eV. A shell may have gaps between its marks, so its centre is a mean and needn't be a level. Weight in a distant band can pull a mark far out, and the centre too.", "The shares of the highest filled and the lowest empty state are means over any states that are degenerate with them. Those within 0.3 eV can differ, since a flatter band nearby can outweigh that state.", "The rest of the states lies in shells that aren't named, such as most elements' outer s, or in no orbital, as between the atoms.", "The remaining notes are on the crystal's structure and ground state.", "In a crystal of molecules, the gap in r²SCAN+rVV10 was typically 35 to 45% narrower than by G₀W₀ in our tests."], "caution": "Some of these results are doubtful; see the notes after them.", "values": {"filled_shells": {"C 2p": {"electrons_per_atom": 2.7, "centre_eV": -5.05, "lower_mark_eV": -9.8, "upper_mark_eV": -0.9}, "H 1s": {"electrons_per_atom": 0.6, "centre_eV": -6.25, "lower_mark_eV": -10.3, "upper_mark_eV": -3.7}, "O 2p": {"electrons_per_atom": 4.8, "centre_eV": -3.9, "lower_mark_eV": -7.5, "upper_mark_eV": -2.2}, "N 2p": {"electrons_per_atom": 3.9, "centre_eV": -5.59, "lower_mark_eV": -10.5, "upper_mark_eV": -0.9}, "S 3p": {"electrons_per_atom": 1.5, "centre_eV": -7.81, "lower_mark_eV": -10.8, "upper_mark_eV": -4.6}, "Cl 3p": {"electrons_per_atom": 5.0, "centre_eV": -3.24, "lower_mark_eV": -6.6, "upper_mark_eV": -1.4}}, "shares_within_0.3_eV_of_the_valence_band_top_percent": {"C 2p": 58, "Cl 3p": 19, "N 2p": 17, "O 2p": 2, "S 3p": 1, "the rest": 2}, "shares_within_0.3_eV_of_the_conduction_band_bottom_percent": {"C 2p": 75, "Cl 3p": 5, "S 3p": 5, "O 2p": 3, "N 2p": 2, "H 1s": 1, "the rest": 9}, "shares_of_the_highest_filled_state_percent": {"C 2p": 59, "N 2p": 22, "Cl 3p": 13, "O 2p": 2, "S 3p": 1, "the rest": 3}, "shares_of_the_lowest_empty_state_percent": {"C 2p": 74, "S 3p": 6, "Cl 3p": 5, "O 2p": 4, "N 2p": 1, "H 1s": 1, "the rest": 10}}, "structure": {"cell": {"a": 8.076, "b": 8.119, "c": 11.599, "alpha": 80.57, "beta": 74.24, "gamma": 77.26}, "sites": [["C", "2i", 0.0482, 0.0982, 0.2107], ["C", "2i", 0.0601, 0.1153, 0.8577], ["C", "2i", 0.0889, 0.9683, 0.8031], ["C", "2i", 0.1104, 0.7999, 0.1033], ["C", "2i", 0.2177, 0.0127, 0.1703], ["C", "2i", 0.239, 0.5026, 0.5297], ["C", "2i", 0.2508, 0.8631, 0.1168], ["C", "2i", 0.246, 0.3841, 0.4532], ["C", "2i", 0.3124, 0.6464, 0.4828], ["C", "2i", 0.3234, 0.4116, 0.331], ["C", "2i", 0.3936, 0.673, 0.3616], ["C", "2i", 0.3984, 0.5551, 0.285], ["H", "2i", 0.0223, 0.2137, 0.2529], ["H", "2i", 0.1688, 0.1635, 0.8687], ["H", "2i", 0.3081, 0.7366, 0.5433], ["H", "2i", 0.3276, 0.0608, 0.1794], ["H", "2i", 0.3244, 0.3216, 0.2713], ["H", "2i", 0.4549, 0.7828, 0.3273], ["H", "2i", 0.4794, 0.4761, 0.1148], ["O", "2i", 0.4283, 0.1425, 0.8898], ["O", "2i", 0.4803, 0.287, 0.0448], ["N", "2i", 0.4786, 0.5734, 0.161], ["S", "2i", 0.4704, 0.7566, 0.0771], ["Cl", "2i", 0.1408, 0.613, 0.041], ["Cl", "2i", 0.1425, 0.4728, 0.6817], ["Cl", "2i", 0.1582, 0.2027, 0.5069], ["Cl", "2i", 0.302, 0.8676, 0.7493]], "relaxed_in": "r²SCAN+rVV10", "starting_structure": "a measured one from the Crystallography Open Database"}, "ground_state": {"method": "r²SCAN+rVV10", "program": "our DFT code", "energy_above_hull_meV_per_atom": 284, "magnetic_order": "none"}, "notes_on_the_results": {"notes": ["What a shell has below the lowest energy that is counted, as in the 2s bands of N, O and F, is left out, so its count can be short. That limit may run through a band here, so the marks and centres of H 1s, N 2p and S 3p may depend on it."]}, "run_times": {"this_property": ["Our DFT code, r²SCAN+rVV10 single point with density of states (54 atoms, 48 k-points, 280-point k-mesh for the density of states): 3.2 min on 16 vCPUs (Intel Xeon)."]}}